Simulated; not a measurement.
{"formula": "TlSbS2", "space_group": "P-1", "property": "relaxed structure and ground state", "method": {"name": "PBE+D3", "program": "dft", "in_general": "The crystal is relaxed with density functional theory in a plane-wave PAW code, using PBE+D3, with spin. That is PBE, a GGA functional, with the D3(BJ) correction for dispersion forces. DFT starts from a learned potential's guess (PET-MAD or PET-OMat) where that lies near the starting structure, and from the starting structure too where the guess goes far. A few collinear magnetic orders are tried wherever a moment survives, and the relaxation keeps the starting symmetry unless such an order lowers it. All this is at 0 K, for perfectly ordered crystals, without zero-point energy, spin–orbit coupling or a Hubbard U.", "caveats": ["Spin–orbit coupling, which is left out, may narrow this gap. In our tests on 202 insulators with thallium, pooled over methods from PBE and r²SCAN to hybrids and G₀W₀, it took 0.15 eV off the gap in the median, and up to 1.0."]}, "values": {"volume_Å3_per_atom": 26.28, "density_g_per_cm3": 6.17, "formation_energy_eV_per_atom": -0.37, "band_gap_eV": 1.13, "least_direct_gap_eV": 1.14, "magnetic_order": "none"}, "structure": {"cell": {"a": 6.097, "b": 6.321, "c": 11.758, "alpha": 102.3, "beta": 97.33, "gamma": 104.65}, "sites": [["Tl", "2i", 0.0635, 0.3052, 0.1636], ["Tl", "2i", 0.3972, 0.7179, 0.5817], ["Sb", "2i", 0.1034, 0.2231, 0.658], ["Sb", "2i", 0.4549, 0.7824, 0.0901], ["S", "2i", 0.0846, 0.1827, 0.4061], ["S", "2i", 0.1359, 0.2263, 0.8843], ["S", "2i", 0.4815, 0.807, 0.8602], ["S", "2i", 0.4846, 0.7767, 0.3242]], "relaxed_in": "PBE+D3", "starting_structure": "a measured one from the Crystallography Open Database", "before_relaxation": {"space_group": "P-1", "cell": {"a": 6.123, "b": 6.293, "c": 11.838, "alpha": 101.34, "beta": 98.39, "gamma": 103.21}, "sites": [["Tl", "2i", 0.0616, 0.3084, 0.1619], ["Tl", "2i", 0.3944, 0.7154, 0.582], ["Sb", "2i", 0.0961, 0.2163, 0.6583], ["Sb", "2i", 0.4641, 0.7844, 0.093], ["S", "2i", 0.088, 0.18, 0.4044], ["S", "2i", 0.132, 0.221, 0.8806], ["S", "2i", 0.485, 0.811, 0.8603], ["S", "2i", 0.499, 0.778, 0.3231]]}}, "measured": ["Measured at an unlisted temperature: a = 6.123 Å, b = 6.293 Å, c = 11.838 Å, α = 101.34°, β = 98.39° and γ = 103.21° (Rey et al., Acta Crystallographica C, 1983; COD 9007704). The relaxed volume is 1.5% smaller. In the measured cell, the relaxed fractional coordinates put every atom within 0.09 Å of its measured place."], "notes_on_the_results": {"notes": ["Relaxed TlSbS₂: space group P-1, 16 atoms in the primitive cell, 26.28 Å³ per atom, 6.17 g/cm³", "Neighbours: Tl1 has 7 S at 3.06 to 3.60 Å and 2 Sb at 3.68 and 3.71 Å. Tl2 has 6 S at 3.01 to 3.48 Å, 1 Sb at 3.55 Å and 1 Tl at 3.60 Å [1 more S at 3.73 Å]. Sb1 has 4 S at 2.44 to 2.90 Å and 2 Tl at 3.55 and 3.71 Å [SbS₄, with angles of 84 to 175°]. Sb2 has 4 S at 2.45 to 2.76 Å and 1 Tl at 3.68 Å [SbS₄, all to one side, with angles of 86 to 173°]. S1 has 2 Sb at 2.44 and 2.90 Å and 4 Tl at 3.04 to 3.48 Å. S2 and S4 have 2 Sb at 2.49 to 2.74 Å and 3 Tl at 3.01 to 3.60 Å. S3 has 2 Sb at 2.45 and 2.76 Å (93° apart) and 3 Tl (1 at 3.06, 1 at 3.15 and 1 at 3.18 Å). The shortest Sb–Sb distance is 3.75 Å.", "DFT ends in this structure from the starting structure.", "Formation energy: −0.370 eV per atom, from hcp Tl (space group P6_3/mmc), rhombohedral Sb (space group R-3m) and orthorhombic S₈ (space group Fddd).", "Magnetism: no moments survive from a start with parallel spins.", "Band gap (PBE+D3): 1.13 eV, indirect, from a point near k = (−0.43, 0.13, 0.12) to a point near k = (−0.46, 0.05, 0.17). At their nearest, the two edges' k-points lie 0.10 Å⁻¹ apart. The least direct gap is 1.14 eV, at a point near k = (−0.45, 0.1, 0.14). Spin–orbit coupling, which is left out, may narrow this gap. In our tests on 202 insulators with thallium, pooled over methods from PBE and r²SCAN to hybrids and G₀W₀, it took 0.15 eV off the gap in the median, and up to 1.0. Here k is in the reciprocal axes of the conventional cell."]}, "run_times": {"this_calculation": ["PBE+D3 single point, 2 runs (16 atoms, 24 k-points, spin-polarised): 78 s each on 4 vCPUs (Intel Xeon).", "PBE+D3 relaxation, 5 runs (16 atoms): from 5 s (18 k-points, 5 steps) to 18 s (105 k-points, 4 steps) on 16 vCPUs, summing to 56 s.", "PBE+D3 relaxation (16 atoms, 18 k-points, 5 steps): 26 s on 4 vCPUs (Intel Xeon).", "PBE+D3 single point with band energies, 2 runs (16 atoms, 24 k-points): 7 s (bands at 60 k-points) and 14 s (bands at 131 k-points) on 16 vCPUs.", "PBE+D3 single point with band energies, 2 runs (16 atoms, 24 k-points): 23 s (bands at 34 k-points) and 23 s (bands at 30 k-points) on 4 vCPUs (Intel Xeon).", "s-dftd3, D3 dispersion energies at several volumes (16 atoms): 1 s on 4 vCPUs (AMD EPYC).", "Together these used 36 vCPU-minutes."]}}